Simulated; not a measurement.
{"formula": "KSrIrH6", "space_group": "F-43m", "property": "Mössbauer parameters", "of": {"nucleus": "193Ir"}, "method": {"name": "r²SCAN", "program": "dft", "known_error": "In our tests its isomer shifts missed 7 measured ones by 0.12 mm/s on average, of a range of 2.5, but none was in an alloy."}, "notes": ["The parameters are for atoms at rest. They are calculated with harder PAW data than usual. Velocities are for the γ ray of 73 keV.", "The isomer shift is against Ir metal, from the density at the nucleus by a straight line that is fitted to the measured shifts of 7 sites. So few sites make the known error itself unsure, and five of them are complex ions, which we calculated in salts of our own choice.", "The line was fitted to shifts from −2.26 to +0.26 mm/s, so one outside that range may be further off.", "The values leave out spin–orbit coupling.", "The remaining notes are on the crystal's structure and ground state.", "The gap in r²SCAN is typically 20 to 30% too narrow, by our tests.", "With spin–orbit coupling a gap in r²SCAN is usually too narrow, so it needn't be nearer the real one than the gap without."], "structure": {"cell": {"a": 7.741}, "sites": [["K", "4a", 0, 0, 0], ["Sr", "4b", 0.5, 0.5, 0.5], ["Ir", "4c", 0.25, 0.25, 0.25], ["H", "24g", 0.0336, 0.25, 0.25]], "relaxed_in": "r²SCAN", "starting_structure": "a calculated one, made by putting other elements into a structure from the Materials Project or the Crystallography Open Database and relaxing it with the learned potential PET-OMat"}, "values": {"sites": {"Ir": {"isomer_shift_mm_per_s": 0.35, "quadrupole_splitting_mm_per_s": 0}}}, "ground_state": {"method": "r²SCAN", "program": "dft", "energy_above_hull_meV_per_atom": 0, "magnetic_order": "none"}, "notes_on_the_results": {"notes": ["By Löwdin's projections, Ir's d orbitals hold 8.06 electrons. These counts move charge from anions to cations, so they compare only between sites with like neighbours, and to about 0.03 electron."]}, "run_times": {"this_property": ["r²SCAN single point with electric field gradients (9 atoms, 7×7×7 k-mesh, 800 eV cutoff): 11 s on 4 vCPUs (Intel Xeon).", "r²SCAN single point (9 atoms, 7×7×7 k-mesh): 7 s on 4 vCPUs (Intel Xeon).", "Together these used 72 vCPU-seconds."]}}